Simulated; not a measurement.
{"material": "amorphous SiO₂/largely crystalline HfO₂ with an oxide layer of 50% Ag and 50% Dy", "family": "dipole layers between amorphous silica and largely crystalline hafnia", "design": {"dopant": "Ag", "codopant": "Dy", "share": 50}, "added_cations_1e14_per_cm2": {"Ag": 3.63, "Dy": 3.63}, "method": "Learned potentials made this structure. NEP89 quenched the two films, and PET-MAD relaxed them, and then, with every mass set to 25 u, melted the middle of the stack at 5000 K, held it at 3200 K for 4.5 ps, cooled it to 1400 K in 9 ps and then to 100 K, and relaxed it. r²SCAN in our DFT code at 500 eV (PAW, Γ point, dipole correction) then relaxed it for up to 12 steps, towards 0.12 eV/Å. Atoms tagged 0 stayed where the potentials put them, and those tagged 2 moved as one body. The undoped stacks' and crystalline oxides' values were calculated beforehand in our DFT code, with the same PAW files. A threshold shift is the vacuum step of a blank, which is the same stack with a layer of HfO₂, less this stack's. The learned potential is poor for open 4f shells, so it melted Y in place of Dy, and only the DFT relaxation tells the two apart. There Dy is trivalent, with its 4f electrons held in the core, so their levels are left out of the gap.", "check_against_measurements": "This method missed its check: for six elements, differences between mean shifts were 0.32 V off, where 0.25 was allowed and predicting no change gives 0.44. That supports a large change's direction, and not its size. The other quantities are unchecked. No measured shift was compared for Ag. Measured with Dy alone, in other stacks: about −0.25 V from a 1 nm cap, of which an unknown share reached the interface (Van Elshocht et al., Journal of Vacuum Science and Technology B 27, 209, 2009).", "limits": "There is no silicon channel, gate metal or fixed charge, and the layer was put at the interface by hand. The potentials have no explicit long-range electrostatics. PET-MAD's energies favour large dipoles more than r²SCAN's do, so it probably exaggerates differences between layers. The slab's free faces can set its gap. The melt's height is fixed by an assumed volume for each oxide, which the added thickness mostly repeats.", "note": "This is one small glass. Its step scatters from glass to glass by 0.6 to 1.2 V, depending on the layer, so only the mean of many is a prediction. A state's shares are as our DFT code divides it among the atoms, and another division would give other shares.", "caution": "Some of these results are doubtful; see the notes after them.", "zero_of_the_shifts": "The blank only adds HfO₂ to HfO₂, which should shift nothing, yet its vacuum step lies 0.26 ± 0.05 V from that of the stack with no layer, for an unknown cause. So the zero of these shifts is unsure by about that much, and those from the blank were mostly more negative than the measured ones.", "threshold_shift_of_all_cells_V": {"mean": -0.834, "standard_error": 0.084, "cells": 120, "mean_from_the_stack_with_no_layer": -0.566}, "r2SCAN": {"vacuum_step_hafnia_less_silica_eV": 0.29, "slab_gap_eV": 3.127, "highest_filled_state_shares": {"Si": 0.02, "O": 0.45, "Hf": 0.01, "Dy": 0.0, "Ag": 0.52}, "lowest_empty_state_shares": {"Si": 0.07, "O": 0.49, "Hf": 0.04, "Dy": 0.02, "Ag": 0.39}, "threshold_shift_V": -1.695, "largest_force_left_eV_per_angstrom": 0.101, "dopants": {"Ag": {"effective_coordination_number": 3.12, "oxygen_bond_angstrom": 2.279, "share_of_its_oxygens_on_Si": 0.86, "share_of_its_oxygens_on_Hf": 0.14}, "Dy": {"effective_coordination_number": 5.04, "oxygen_bond_angstrom": 2.228, "share_of_its_oxygens_on_Si": 0.3, "share_of_its_oxygens_on_Hf": 0.7}}, "Si_O_Si_bridges": 43, "oxygens_on_one_Si": 10, "O_O_bonds": 0}, "structure_from_the_learned_potentials": {"cell_angstrom": [10.5, 10.5, 29.0], "elements": "Si O Si O O Si Si O Si O O O O Si O Si O O O O Si O Si O O Si Si Si O O O O Si O O Si O O O Si O O O Si O Si O O O O O O O Si Si O O O O O O O Si Si Si O Si O O Si O O O Hf O O O Hf Hf O Hf O O O O O O O O O O Hf O O O Hf O O O Hf O O O O O Hf O O O Hf O Hf O Hf Hf O Hf O O O O O Hf Hf O Hf Hf O O O Hf O Hf Hf O O Hf O O O Hf O Hf Hf Dy O O O Dy Ag Dy O O O Dy Ag Ag O O Ag", "tags": "0000110001101111111110100001111010101101010011010100110011100000000011001221112122121221222111111121221122212212212212111222111122122112212221111111111111111111", "positions_angstrom": [[4.75, 7.036, 8.846], [2.42, 5.132, 6.1], [0.911, 1.338, 6.365], [9.968, 1.146, 5.596], [10.22, 1.901, 12.557], [7.257, 5.563, 9.521], [4.015, 5.354, 6.478], [6.361, 6.863, 9.056], [9.177, 10.267, 6.029], [1.748, 0.979, 10.719], [5.574, 0.564, 12.682], [8.077, 5.046, 8.198], [1.566, 4.327, 13.132], [6.639, 0.073, 11.582], [4.59, 5.509, 12.287], [2.843, 10.437, 10.049], [3.412, 4.414, 10.275], [8.73, 7.751, 12.427], [4.171, 0.631, 9.276], [1.97, 9.134, 9.414], [1.966, 4.718, 9.601], [4.184, 5.686, 8.086], [4.567, 8.521, 11.442], [8.884, 2.545, 8.31], [4.571, 6.675, 5.689], [6.017, 2.934, 6.452], [1.333, 4.062, 6.693], [9.348, 2.906, 13.547], [3.486, 9.716, 11.389], [6.123, 4.64, 10.214], [6.048, 9.098, 11.064], [9.097, 10.41, 7.669], [0.464, 4.735, 12.087], [2.568, 8.235, 5.709], [3.281, 6.219, 14.625], [8.727, 3.839, 7.337], [0.32, 9.911, 12.322], [6.725, 0.985, 10.158], [7.56, 3.459, 6.248], [9.493, 7.052, 11.231], [10.188, 4.301, 6.7], [8.073, 10.5, 12.195], [1.618, 2.688, 5.859], [0.97, 7.788, 9.061], [1.661, 6.33, 9.278], [0.248, 0.76, 11.456], [4.386, 8.223, 7.785], [9.468, 4.313, 12.672], [6.209, 0.022, 7.704], [9.76, 0.764, 10.108], [0.701, 8.116, 7.527], [10.209, 9.089, 5.508], [0.792, 4.171, 10.584], [4.511, 6.444, 13.58], [6.171, 10.5, 6.074], [0.667, 1.459, 7.964], [8.397, 6.021, 10.56], [5.105, 3.042, 11.962], [4.192, 7.406, 10.308], [5.818, 1.536, 5.613], [7.659, 10.104, 5.499], [1.819, 3.884, 8.215], [4.148, 8.184, 6.163], [5.887, 1.155, 8.814], [1.2, 8.951, 6.223], [4.926, 4.071, 6.06], [9.696, 1.158, 8.555], [5.078, 9.391, 5.573], [0.312, 6.338, 11.841], [4.781, 4.365, 11.161], [1.77, 10.483, 6.234], [5.759, 2.565, 8.023], [7.756, 7.113, 16.95], [4.506, 2.501, 23.077], [0.505, 9.504, 21.489], [5.862, 6.326, 14.443], [7.751, 2.639, 13.727], [6.18, 9.326, 19.269], [7.171, 7.751, 21.974], [4.211, 8.444, 19.252], [4.508, 6.0, 23.076], [3.362, 0.752, 23.499], [9.276, 0.503, 15.65], [5.804, 7.749, 23.446], [5.764, 1.176, 15.527], [0.507, 6.003, 21.488], [5.756, 9.503, 21.49], [2.789, 10.497, 17.413], [0.552, 4.251, 23.443], [8.281, 2.501, 21.685], [8.284, 6.001, 21.683], [9.355, 3.087, 16.998], [7.097, 7.685, 19.803], [2.073, 0.73, 19.9], [7.02, 4.246, 19.789], [0.792, 5.842, 19.193], [2.275, 4.551, 19.875], [0.595, 9.256, 18.057], [8.612, 4.251, 23.496], [9.363, 8.268, 17.421], [5.753, 2.502, 21.49], [3.364, 7.752, 23.498], [2.132, 0.894, 15.185], [2.608, 3.012, 16.894], [0.502, 2.5, 21.486], [9.757, 2.5, 23.073], [3.361, 4.252, 23.501], [4.737, 2.128, 18.179], [5.803, 4.25, 23.446], [9.76, 9.5, 23.077], [6.804, 0.662, 19.866], [9.756, 6.0, 23.074], [0.555, 0.752, 23.446], [7.443, 5.89, 18.611], [1.92, 4.251, 21.973], [3.034, 9.502, 21.686], [0.735, 0.141, 16.416], [5.756, 6.0, 21.489], [10.442, 8.655, 15.632], [1.91, 7.562, 19.894], [7.706, 1.981, 17.624], [8.614, 0.753, 23.501], [4.508, 9.501, 23.075], [7.17, 0.751, 21.975], [7.35, 9.139, 15.163], [2.322, 9.489, 19.101], [3.769, 6.43, 19.268], [0.22, 1.622, 17.615], [3.031, 2.502, 21.688], [3.034, 6.0, 21.686], [6.386, 2.439, 19.126], [5.804, 0.753, 23.448], [1.92, 0.75, 21.971], [3.847, 1.513, 16.39], [0.121, 4.158, 18.262], [8.282, 9.502, 21.693], [1.922, 7.751, 21.972], [8.143, 9.646, 18.048], [8.613, 7.748, 23.5], [0.554, 7.752, 23.445], [7.17, 4.251, 21.972], [4.141, 2.917, 14.71], [5.765, 2.233, 13.686], [7.35, 0.213, 16.421], [2.426, 4.135, 15.028], [4.408, 7.964, 12.949], [9.54, 6.756, 18.758], [5.718, 9.616, 17.328], [5.959, 7.716, 16.128], [7.76, 5.815, 13.433], [9.116, 9.45, 13.746], [8.094, 4.563, 17.298], [5.415, 6.177, 18.134], [2.378, 6.217, 17.894], [1.768, 2.633, 18.864], [2.422, 10.212, 13.42], [7.875, 8.909, 9.294], [10.066, 7.903, 9.911], [9.982, 3.211, 15.043], [1.647, 7.525, 15.103]]}, "structure_after_r2SCAN": {"cell_angstrom": [10.5, 10.5, 29.0], "elements": "Si O Si O O Si Si O Si O O O O Si O Si O O O O Si O Si O O Si Si Si O O O O Si O O Si O O O Si O O O Si O Si O O O O O O O Si Si O O O O O O O Si Si Si O Si O O Si O O O Hf O O O Hf Hf O Hf O O O O O O O O O O Hf O O O Hf O O O Hf O O O O O Hf O O O Hf O Hf O Hf Hf O Hf O O O O O Hf Hf O Hf Hf O O O Hf O Hf Hf O O Hf O O O Hf O Hf Hf Dy O O O Dy Ag Dy O O O Dy Ag Ag O O Ag", "tags": "0000110001101111111110100001111010101101010011010100110011100000000011001221112122121221222111111121221122212212212212111222111122122112212221111111111111111111", "positions_angstrom": [[4.75, 7.036, 8.846], [2.42, 5.132, 6.1], [0.911, 1.338, 6.365], [9.968, 1.146, 5.596], [10.396, 1.797, 12.443], [7.276, 5.562, 9.515], [4.015, 5.354, 6.478], [6.361, 6.863, 9.056], [9.177, 10.267, 6.029], [1.838, 0.962, 10.627], [5.688, 0.557, 12.576], [8.077, 5.046, 8.198], [1.776, 4.74, 13.435], [6.752, 0.094, 11.479], [4.55, 5.479, 12.21], [2.91, 10.398, 10.003], [3.531, 4.373, 10.157], [8.653, 7.692, 12.305], [4.225, 0.617, 9.249], [2.005, 9.11, 9.39], [2.051, 4.722, 9.603], [4.184, 5.686, 8.086], [4.717, 8.543, 11.356], [8.884, 2.545, 8.31], [4.571, 6.675, 5.689], [6.017, 2.934, 6.452], [1.333, 4.062, 6.693], [9.554, 2.773, 13.449], [3.577, 9.683, 11.333], [6.174, 4.619, 10.197], [6.137, 9.161, 10.857], [9.097, 10.41, 7.669], [0.724, 4.856, 12.255], [2.568, 8.235, 5.709], [3.864, 6.431, 14.729], [8.727, 3.839, 7.337], [0.454, 9.778, 12.129], [6.81, 1.055, 10.099], [7.56, 3.459, 6.248], [9.503, 6.983, 11.195], [10.188, 4.301, 6.7], [8.196, 10.465, 12.049], [1.618, 2.688, 5.859], [0.97, 7.788, 9.061], [1.68, 6.324, 9.266], [0.361, 0.669, 11.351], [4.386, 8.223, 7.785], [9.763, 4.243, 12.719], [6.209, 0.022, 7.704], [9.816, 0.71, 10.068], [0.701, 8.116, 7.527], [10.209, 9.089, 5.508], [1.066, 4.209, 10.784], [4.867, 6.439, 13.433], [6.171, 10.5, 6.074], [0.667, 1.459, 7.964], [8.481, 5.908, 10.512], [5.166, 3.003, 11.906], [4.214, 7.405, 10.301], [5.818, 1.536, 5.613], [7.659, 10.104, 5.499], [1.819, 3.884, 8.215], [4.148, 8.184, 6.163], [5.887, 1.155, 8.814], [1.2, 8.951, 6.223], [4.926, 4.071, 6.06], [9.696, 1.158, 8.555], [5.078, 9.391, 5.573], [0.357, 6.399, 11.87], [4.838, 4.322, 11.114], [1.77, 10.483, 6.234], [5.759, 2.565, 8.023], [7.973, 6.921, 16.61], [5.052, 2.118, 22.651], [1.051, 9.122, 21.063], [6.282, 6.199, 14.119], [7.943, 2.575, 13.566], [6.626, 8.971, 18.92], [7.718, 7.368, 21.549], [4.629, 7.992, 18.744], [5.054, 5.617, 22.65], [3.908, 0.369, 23.073], [9.496, 0.284, 15.405], [6.351, 7.367, 23.021], [5.951, 1.016, 15.279], [1.054, 5.62, 21.063], [6.302, 9.121, 21.065], [3.132, 10.12, 16.952], [1.099, 3.868, 23.018], [8.828, 2.118, 21.26], [8.83, 5.618, 21.258], [9.626, 2.751, 16.803], [7.563, 7.308, 19.389], [2.59, 0.308, 19.488], [7.496, 3.866, 19.36], [1.105, 5.48, 18.855], [2.74, 4.231, 19.447], [0.94, 8.912, 17.69], [9.158, 3.868, 23.071], [9.653, 7.986, 17.077], [6.299, 2.119, 21.064], [3.91, 7.369, 23.072], [2.319, 0.817, 14.949], [2.792, 2.785, 16.742], [1.048, 2.117, 21.06], [10.303, 2.117, 22.648], [3.907, 3.869, 23.076], [4.958, 1.834, 17.947], [6.349, 3.867, 23.02], [10.306, 9.117, 22.651], [7.221, 0.32, 19.484], [10.303, 5.617, 22.648], [1.102, 0.369, 23.02], [7.77, 5.54, 18.168], [2.467, 3.868, 21.547], [3.58, 9.119, 21.261], [0.985, -0.123, 16.108], [6.302, 5.618, 21.063], [10.637, 8.419, 15.276], [2.357, 7.145, 19.43], [7.92, 1.761, 17.316], [9.16, 0.37, 23.075], [5.054, 9.119, 22.65], [7.717, 0.368, 21.55], [7.467, 8.98, 14.857], [2.739, 9.095, 18.623], [4.084, 5.973, 18.793], [0.501, 1.257, 17.403], [3.577, 2.119, 21.262], [3.581, 5.617, 21.261], [6.629, 2.095, 18.872], [6.35, 0.37, 23.022], [2.466, 0.368, 21.546], [4.055, 1.36, 16.14], [0.33, 3.76, 18.191], [8.829, 9.119, 21.267], [2.468, 7.368, 21.547], [8.456, 9.373, 17.712], [9.16, 7.366, 23.075], [1.101, 7.37, 23.019], [7.716, 3.868, 21.547], [4.453, 3.001, 14.714], [5.953, 2.229, 13.592], [7.54, 0.002, 16.143], [2.879, 4.383, 15.297], [4.763, 7.97, 12.848], [9.927, 6.409, 18.294], [6.015, 9.432, 17.062], [6.105, 7.527, 15.872], [8.303, 5.609, 13.737], [9.247, 9.339, 13.551], [8.516, 4.365, 16.795], [5.737, 5.708, 17.703], [2.667, 5.72, 17.359], [1.997, 2.247, 18.686], [2.515, 10.038, 13.302], [7.948, 8.876, 9.278], [10.063, 7.858, 9.88], [10.234, 2.914, 14.911], [1.974, 7.481, 14.788]]}, "notes_on_the_results": {"known_limit": "Where our DFT code holds a lanthanide's 4f shell in the core, it uses pslibrary's PAW files with an added f projector. That projector was set by agreement with VASP, so a repeat in VASP isn't wholly independent. "}, "run_times": ["melt and quench of 2 cells with the learned potential PET-MAD, 64 runs (160 atoms): 2,062 to 4,887 s each on 4 vCPUs (AMD EPYC, Intel Xeon).", "r²SCAN relaxation in our DFT code, 120 runs (160 atoms): 135 to 909 s each on 16 vCPUs (AMD EPYC, Intel Xeon).", "HSE06 single point in our DFT code, 3 runs (160 atoms): 547 to 818 s each on 16 vCPUs (AMD EPYC)."]}